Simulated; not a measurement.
{"material": "amorphous Nb₅₈Si₁₉Ti₁₆Ge₇ oxide", "family": "optical oxide films and glasses", "design": {"base": "Nb", "second": "Ge", "second_percent": 7, "third": "Ti", "third_percent": 16, "fourth": "Si", "fourth_percent": 19}, "nominal_atomic_percent": {"Ge": 2.13, "Nb": 17.63, "O": 69.6, "Si": 5.78, "Ti": 4.86}, "method": "One cell of this glass, which learned potentials quenched from the melt and DFT then relaxed. One cell's values scatter about the glass's. Springs kept the hot anions from pairing. So fast a quench leaves more disorder than a real glass has, and the composition may really crystallise or unmix. VASP then calculated the cells in r²SCAN+rVV10 at one k-point, without spin. A cell counts as relaxed if no force is over 0.15 eV/Å. A learned potential proposes how the ions follow a strain or a field, and directions in which it slides are pinned. That can leave one cell's modulus a fifth too high. The moduli are Voigt's averages, an upper bound. Neighbours are counted within 1.32 times the cation's usual distance to its three nearest anions, and their means are over the cations. The mean bond length averages each kind of bond's median. The formation energy is from the elements' crystals and molecules, whose runs had their own cutoff and k-meshes, with no correction. The electrons' responses are plain r²SCAN's. The spectrum is of independent electrons on a finer mesh, with the empty bands raised by HSE06's shift. Tauc's line is fitted where α is 30,000 to 200,000 per cm, and no gap is given where it ends well below the cells' lowest transitions. The index is at 633 nm, from ε∞ in a finite field, with that spectrum's dispersion.", "check_against_measurements": {"summary": "Against measurements on dense films and bulk glasses of oxides and oxynitrides, this method's mean error, and its root-mean-square error in a change, were: density 1% low and 5% (45 cases); Young's modulus 18% low and 21% (29 cases); index 1% high and 3% (34 cases); dielectric constant κ 3% low and 37% (76 cases); Tauc gap 13% low and 23% (31 cases, and 1 with no value). Over amorphous materials of all sorts, they were 1% high and 2% for 50 bond lengths, and 1% high and 13% for 53 coordination numbers. No formation energy or thermal conductivity was compared.", "properties": {"density": {"bar": "met", "least_change_taken_as_resolved": "12%"}, "Young's modulus": {"bar": "missed, with an error in a change of 21% (23% among films), against a bar of 11% and 64% for predicting no change", "least_change_taken_as_resolved": "26%"}, "refractive index": {"bar": "missed, with an error in a change of 4.1% among films, against a bar of 3.5% and 19% for predicting no change", "least_change_taken_as_resolved": "7%"}, "dielectric constant κ": {"bar": "missed, with an error in a change of 37% (45% among films), against a bar of 15% and 90% for predicting no change", "least_change_taken_as_resolved": "57%"}, "Tauc gap": {"bar": "missed, with an error in a change of 23%, against a bar of 9% and 39% for predicting no change", "least_change_taken_as_resolved": "26%"}, "mean bond length": {"bar": "missed, with an error in a change of 2.7% among films, against a bar of 2% and 22% for predicting no change", "least_change_taken_as_resolved": "4%"}, "mean coordination number": {"bar": "missed, with an error in a change of 13% (15% among films), against a bar of 10% and 69% for predicting no change", "least_change_taken_as_resolved": "17%"}}}, "atoms_in_the_cell": {"Ge": 2, "Nb": 18, "O": 71, "Si": 6, "Ti": 5}, "density_g_per_cm3": 3.933, "youngs_modulus_gpa": 85.051, "mean_coordination": 5.097, "mean_bond_length_angstrom": 1.875, "formation_energy_ev_per_atom": -2.868, "static_dielectric_constant": 16.744, "refractive_index": 2.055, "tauc_gap_ev": 4.283, "bulk_modulus_gpa": 64.557, "shear_modulus_gpa": 33.212, "electronic_dielectric_constant": 4.023, "hse06_gap_between_levels_at_gamma_ev": 4.325, "failures": [], "structure_from_the_learned_potential": {"cubic_cell_side_angstrom": 11.252, "positions_angstrom": {"Ge": [[1.892, 10.549, 4.592], [2.544, 6.632, 3.17]], "Nb": [[0.946, 10.706, 7.836], [9.302, 0.347, 1.44], [10.973, 8.671, 3.019], [8.447, 5.325, 9.77], [5.596, 5.059, 0.988], [6.829, 0.641, 5.857], [9.131, 8.39, 8.397], [0.049, 6.864, 5.754], [6.666, 5.428, 3.976], [6.532, 2.663, 8.351], [1.094, 2.747, 1.731], [8.781, 0.295, 8.957], [4.879, 9.047, 4.422], [0.38, 2.661, 8.53], [0.36, 2.379, 5.208], [3.947, 9.883, 10.189], [2.562, 5.322, 8.017], [3.625, 2.451, 10.169]], "O": [[5.81, 3.905, 2.613], [6.2, 10.263, 5.356], [9.991, 5.475, 10.753], [5.633, 1.455, 7.009], [5.06, 3.46, 9.128], [2.317, 9.973, 8.794], [7.788, 3.587, 9.454], [10.348, 5.399, 5.389], [1.013, 7.061, 10.704], [2.733, 2.429, 2.48], [5.665, 9.624, 2.75], [8.197, 8.262, 6.695], [7.034, 5.31, 11.136], [0.689, 4.778, 8.6], [6.312, 6.29, 2.343], [7.119, 1.113, 9.292], [9.584, 2.497, 4.983], [5.187, 0.854, 1.974], [2.986, 5.02, 3.597], [1.64, 6.143, 6.531], [10.033, 8.145, 10.072], [7.787, 5.787, 5.717], [0.227, 3.076, 3.35], [0.367, 9.721, 0.092], [4.411, 2.558, 4.365], [10.416, 10.19, 8.226], [10.17, 8.171, 4.568], [4.575, 3.319, 0.556], [2.746, 10.706, 0.231], [5.413, 10.132, 0.146], [3.806, 7.742, 3.621], [10.843, 3.317, 6.846], [7.273, 1.586, 4.243], [0.902, 1.215, 7.0], [4.208, 8.558, 6.183], [1.015, 0.784, 4.409], [7.978, 6.989, 9.074], [4.912, 9.144, 8.678], [3.333, 8.2, 10.687], [1.043, 4.441, 0.988], [11.216, 3.164, 10.304], [5.247, 5.028, 4.968], [8.101, 4.133, 3.753], [3.547, 6.918, 8.228], [9.888, 10.213, 2.558], [3.692, 4.418, 6.915], [2.175, 1.99, 0.065], [1.307, 9.874, 6.104], [2.398, 3.009, 8.778], [9.228, 5.033, 7.958], [2.192, 6.922, 1.514], [0.104, 1.044, 1.291], [4.165, 0.799, 9.752], [9.896, 1.715, 8.565], [10.616, 7.728, 1.429], [3.602, 10.522, 4.397], [8.248, 0.305, 6.933], [1.03, 7.132, 3.931], [5.961, 7.04, 7.3], [1.861, 3.357, 5.424], [0.872, 0.761, 9.436], [4.279, 6.159, 0.429], [2.543, 5.395, 10.172], [9.388, 0.26, 10.837], [1.285, 9.663, 3.194], [6.412, 7.533, 4.715], [7.511, 11.047, 1.485], [7.554, 3.264, 6.818], [8.04, 9.761, 9.001], [8.995, 2.002, 2.339], [10.688, 7.652, 7.308]], "Si": [[7.109, 7.22, 6.174], [11.168, 8.176, 11.184], [8.489, 2.562, 3.786], [2.725, 6.758, 11.209], [5.912, 10.701, 1.581], [4.651, 7.95, 7.609]], "Ti": [[3.601, 4.007, 5.031], [0.518, 4.951, 10.494], [1.158, 0.149, 11.177], [4.582, 2.45, 2.503], [9.09, 4.262, 6.411]]}}, "structure_relaxed_by_dft": {"cubic_cell_side_angstrom": 11.238, "positions_angstrom": {"Ge": [[1.907, 10.525, 4.578], [2.544, 6.608, 3.154]], "Nb": [[0.945, 10.689, 7.817], [9.296, 0.352, 1.427], [10.948, 8.661, 3.028], [8.439, 5.329, 9.749], [5.602, 5.059, 0.993], [6.786, 0.656, 5.849], [9.151, 8.399, 8.376], [0.075, 6.854, 5.749], [6.657, 5.423, 3.973], [6.485, 2.689, 8.333], [1.097, 2.753, 1.74], [8.731, 0.309, 8.932], [4.888, 9.018, 4.413], [0.375, 2.661, 8.516], [0.364, 2.365, 5.196], [3.953, 9.875, 10.17], [2.565, 5.27, 8.009], [3.626, 2.471, 10.177]], "O": [[5.809, 3.916, 2.628], [6.176, 10.251, 5.376], [9.986, 5.488, 10.735], [5.589, 1.447, 7.023], [5.034, 3.513, 9.131], [2.302, 9.962, 8.8], [7.765, 3.59, 9.42], [10.345, 5.397, 5.389], [1.018, 7.068, 10.668], [2.741, 2.422, 2.485], [5.683, 9.6, 2.749], [8.19, 8.273, 6.688], [7.037, 5.299, 11.122], [0.673, 4.776, 8.583], [6.312, 6.297, 2.336], [7.087, 1.142, 9.287], [9.571, 2.447, 4.966], [5.183, 0.845, 1.975], [2.994, 4.99, 3.567], [1.659, 6.098, 6.525], [10.006, 8.132, 10.067], [7.776, 5.782, 5.714], [0.22, 3.08, 3.35], [0.347, 9.708, 0.105], [4.429, 2.549, 4.386], [10.401, 10.178, 8.202], [10.167, 8.178, 4.596], [4.581, 3.303, 0.576], [2.733, 10.711, 0.215], [5.404, 10.118, 0.148], [3.801, 7.724, 3.604], [10.824, 3.305, 6.825], [7.24, 1.585, 4.221], [0.899, 1.216, 6.983], [4.178, 8.514, 6.168], [1.036, 0.782, 4.391], [7.981, 6.972, 9.027], [4.887, 9.127, 8.656], [3.34, 8.196, 10.682], [1.032, 4.449, 1.005], [11.186, 3.156, 10.296], [5.234, 5.047, 4.966], [8.103, 4.127, 3.775], [3.547, 6.871, 8.242], [9.888, 10.211, 2.554], [3.72, 4.382, 6.905], [2.178, 2.009, 0.07], [1.315, 9.847, 6.093], [2.393, 3.026, 8.751], [9.227, 4.993, 7.947], [2.18, 6.92, 1.506], [0.109, 1.058, 1.287], [4.172, 0.822, 9.754], [9.893, 1.709, 8.557], [10.604, 7.696, 1.441], [3.617, 10.508, 4.388], [8.213, 0.332, 6.927], [1.037, 7.112, 3.933], [5.957, 7.027, 7.297], [1.855, 3.366, 5.412], [0.887, 0.775, 9.411], [4.269, 6.131, 0.42], [2.524, 5.367, 10.177], [9.378, 0.27, 10.81], [1.287, 9.648, 3.176], [6.411, 7.539, 4.714], [7.512, 11.03, 1.474], [7.521, 3.259, 6.797], [8.031, 9.758, 9.004], [8.978, 2.013, 2.311], [10.692, 7.64, 7.313]], "Si": [[7.107, 7.217, 6.173], [11.145, 8.159, 11.181], [8.472, 2.55, 3.77], [2.719, 6.755, 11.19], [5.917, 10.681, 1.584], [4.627, 7.917, 7.595]], "Ti": [[3.602, 3.998, 5.037], [0.514, 4.944, 10.49], [1.136, 0.148, 11.15], [4.583, 2.441, 2.518], [9.07, 4.248, 6.384]]}}, "run_times": ["melt and quench on the learned potential PET-MAD-S 1.6 (with VASP's single points, to correct its pressure), 6 runs (102 atoms): 9,951 to 10,671 s each on 4 vCPUs (AMD EPYC).", "r²SCAN+rVV10 relaxation in VASP, 6 runs (102 atoms): 835 to 2,913 s each on 16 vCPUs (AMD EPYC).", "r²SCAN response to a field in VASP, 4 runs (102 atoms): 3,855 to 4,767 s each on 16 vCPUs (AMD EPYC, Intel Xeon).", "r²SCAN+rVV10 force constants in VASP, 4 runs (102 atoms): 1,098 to 3,344 s each on 16 vCPUs (AMD EPYC, Intel Xeon).", "r²SCAN+rVV10 elastic constants in VASP, 5 runs (102 atoms): 2,177 to 3,557 s each on 16 vCPUs (AMD EPYC).", "HSE06 levels in VASP, 4 runs (102 atoms): 298 to 658 s each on 16 vCPUs (AMD EPYC, Intel Xeon).", "r²SCAN optical spectrum in VASP, 4 runs (102 atoms): 1,323 to 2,248 s each on 16 vCPUs (AMD EPYC).", "r²SCAN response to a field in VASP (again, by damped steps, as the Born charges had missed their sum rule), 2 runs (102 atoms): 5,689 to 7,354 s each on 16 vCPUs (AMD EPYC).", "r²SCAN+rVV10 elastic constants in VASP, with no result: 4,360 s on 16 vCPUs (AMD EPYC)."]}